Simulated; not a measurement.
{"series": "H and F at the O vacancy of amorphous InGaZnO₄ in a stack of amorphous Al₂O₃ on amorphous InGaZnO₄, by its depth at interface 1, amorphous InGaZnO₄ under amorphous Al₂O₃", "what_changes": "its depth, and with it the local bonds and strain, which differ from site to site", "about": "These values are gathered from the members' own records, and the series may have further members that aren't given here. A pair of members is compared in the methods that have both. The methods disagree on it if two put it in opposite orders, each by more than any stated margin, and it's otherwise too close to tell if one is within that margin. Signs are counted likewise. A percentage is null where the mean size is within the margin. Agreement between methods doesn't show that they're right.", "quantities": [{"quantity": "the binding energy against the free atoms or radicals, in eV, with the Fermi level at mid-gap in amorphous InGaZnO₄", "methods_and_checks": ["Plane-wave PAW DFT, with waves that fade out about a cutoff of 510 eV and end at 561, the one k-point (¼, ¼, ¼) and 0.01 eV of Gaussian smearing. The meta-GGA r²SCAN and the screened hybrid HSE06 each relaxed all the atoms, at a fixed lattice. The learned potential PET-MAD proposed the forms. Each defect is in its lowest held charge, and a group such as OH is whole unless a note says otherwise. A layer's band edges are calculated apart, in the same functional on a k-mesh, and lined up by the potential at its inner atoms. They are the bulk material's, and lack a thin layer's confinement, though a monolayer's are those of the lone sheet. A crystal's have r²SCAN's shift from spin–orbit coupling, which nothing else has, and a glass's lie in the tails of its bands. Against 10 measured activation energies of H₂'s reaction with dangling bonds and of the H's loss, with zero-point terms, HSE06 was 0.35 eV off on average (16% of their size). That missed our marks, but beat predicting no change between like cases. The others' mean misses were: HISS 0.36 eV (17%), r²SCAN 0.39 eV (18%). At the Si and Ge of a channel, its barriers counted from H₂ in the gas were on average 0.33 eV too low (21%), and its energies to free an H atom 0.48 eV too high (18%). Some of the measured barriers count from H₂ dissolved in the oxide, which could move that first error by 0.1 eV (6%) either way. Those are all in Si, SiGe, SiC or SiO₂, and no other material's, passivant's or step's energy was checked. r²SCAN's anharmonic X–H stretches were on average 2.6% from 12 measured ones, some of them on free surfaces. That failed our check, as it did no better between like cases than predicting no change. Against 10 measured levels of dangling bonds at Si and SiC under SiO₂, HSE06 was 0.58 eV off on average (28% of the gap). That failed our check, as it did no better between like cases than predicting no change. On Si its +1/0 levels were on average 0.31 eV too low (28%), and its 0/−1 levels 0.13 eV too high (12%). On SiC those of a C adatom over a second-layer C, which may not be the measured centre, were 2.01 eV too high (62%). Against 46 measured levels of main-group defects in bulk crystals, placed in the middle of such stacks' channels, HSE06 gave a value for 43, and was 0.13 eV off on average (7% of the gap). That missed our marks, but beat predicting no change between like cases. Against 24 measured levels of transition metals placed likewise, HSE06 was 0.18 eV off on average (13% of the gap). That passed our check. Against 9 measured levels in insulators, which are less surely assigned, HSE06 gave a value for 7, and was 0.54 eV off on average (8% of the insulator's calculated gap), mostly too low. That missed our marks, but beat predicting no change between like cases. Against 36 measured valence offsets at insulators, HSE06 was 0.73 eV off on average (36% of their size), mostly too low. That missed our marks, but beat predicting no change between like cases. HSE06's isotropic hyperfine couplings were a median of 22% from 9 measured ones. That missed our marks, but beat predicting no change between like cases. For amorphous Al₂O₃ on amorphous InGaZnO₄, the HSE06 barrier for holes from amorphous InGaZnO₄ into amorphous Al₂O₃, as a mean over its interfaces, is 1.21 eV (127%) under one laboratory's measurement, and has the opposite sign, so which side's band edge is the higher is probably wrong here."], "members": [{"member": "at a depth of 0.2 Å (O216, which was bonded to one Al, one Ga and one Zn)", "note": "At mid-gap HSE06 has the charge +2 when bare, and +2 with the passivant. Bare: In r²SCAN charge +2 lies 0.15 eV lower, by its relaxation alone, once the defect has moved to a site nearby, which isn't counted here.", "HSE06": 7.99, "HISS": 8.16, "r²SCAN": 8.27}, {"member": "at a depth of 1.5 Å (O117, which was bonded to two In and one Ga)", "note": "At mid-gap HSE06 has the charge +2 when bare, and +2 with the passivant. Bare: In r²SCAN charge +2 lies 1.20 eV lower, by its relaxation alone, once the defect has moved to a site nearby, which isn't counted here. ", "HSE06": 8.4, "HISS": 8.8, "r²SCAN": 8.65}, {"member": "at a depth of 2.4 Å (O74, which was bonded to two Ga and one Zn)", "note": "At mid-gap HSE06 has the charge +2 when bare, and +2 with the passivant. Bare: In r²SCAN charge +2 lies 0.78 eV lower, by its relaxation alone, once the defect has moved to a site nearby, which isn't counted here.", "HSE06": 8.68, "HISS": 8.88, "r²SCAN": 8.99}, {"member": "at a depth of 6.4 Å (O75, which was bonded to two In and two Zn)", "note": "At mid-gap HSE06 has the charge +2 when bare, and +2 with the passivant. Bare: In HSE06's charge +2 every held start rebonded, so that the defect left the site at which it was made, or spread into the glass. A level to a charge that stayed includes that rearrangement, which needn't be undone when the carrier returns.", "HSE06": 6.75, "HISS": 7.04, "r²SCAN": 7.02}], "agreement": {"margin": 0.05, "all methods": {"on_each_member's_sign": {"agree": 4, "disagree": 0}, "on_each_pair's_order": {"agree": 6, "disagree": 0}}, "HISS against HSE06": {"on_each_member's_sign": {"agree": 4, "disagree": 0}, "on_each_pair's_order": {"agree": 6, "disagree": 0}, "mean_difference": 0.265, "mean_absolute_difference_as_percent_of_the_mean_size": 3.3, "mean_absolute_difference_in_changes_between_members_as_percent_of_their_mean_size": 12.6}, "r²SCAN against HSE06": {"on_each_member's_sign": {"agree": 4, "disagree": 0}, "on_each_pair's_order": {"agree": 6, "disagree": 0}, "mean_difference": 0.277, "mean_absolute_difference_as_percent_of_the_mean_size": 3.5, "mean_absolute_difference_in_changes_between_members_as_percent_of_their_mean_size": 3.1}}}, {"quantity": "the energy that passivation takes up, in eV, with atoms exchanged with their elements and the Fermi level at mid-gap in amorphous InGaZnO₄", "methods_and_checks": ["Plane-wave PAW DFT, with waves that fade out about a cutoff of 510 eV and end at 561, the one k-point (¼, ¼, ¼) and 0.01 eV of Gaussian smearing. The meta-GGA r²SCAN and the screened hybrid HSE06 each relaxed all the atoms, at a fixed lattice. The learned potential PET-MAD proposed the forms. Each defect is in its lowest held charge, and a group such as OH is whole unless a note says otherwise. A layer's band edges are calculated apart, in the same functional on a k-mesh, and lined up by the potential at its inner atoms. They are the bulk material's, and lack a thin layer's confinement, though a monolayer's are those of the lone sheet. A crystal's have r²SCAN's shift from spin–orbit coupling, which nothing else has, and a glass's lie in the tails of its bands. Against 10 measured activation energies of H₂'s reaction with dangling bonds and of the H's loss, with zero-point terms, HSE06 was 0.35 eV off on average (16% of their size). That missed our marks, but beat predicting no change between like cases. The others' mean misses were: HISS 0.36 eV (17%), r²SCAN 0.39 eV (18%). At the Si and Ge of a channel, its barriers counted from H₂ in the gas were on average 0.33 eV too low (21%), and its energies to free an H atom 0.48 eV too high (18%). Some of the measured barriers count from H₂ dissolved in the oxide, which could move that first error by 0.1 eV (6%) either way. Those are all in Si, SiGe, SiC or SiO₂, and no other material's, passivant's or step's energy was checked. r²SCAN's anharmonic X–H stretches were on average 2.6% from 12 measured ones, some of them on free surfaces. That failed our check, as it did no better between like cases than predicting no change. Against 10 measured levels of dangling bonds at Si and SiC under SiO₂, HSE06 was 0.58 eV off on average (28% of the gap). That failed our check, as it did no better between like cases than predicting no change. On Si its +1/0 levels were on average 0.31 eV too low (28%), and its 0/−1 levels 0.13 eV too high (12%). On SiC those of a C adatom over a second-layer C, which may not be the measured centre, were 2.01 eV too high (62%). Against 46 measured levels of main-group defects in bulk crystals, placed in the middle of such stacks' channels, HSE06 gave a value for 43, and was 0.13 eV off on average (7% of the gap). That missed our marks, but beat predicting no change between like cases. Against 24 measured levels of transition metals placed likewise, HSE06 was 0.18 eV off on average (13% of the gap). That passed our check. Against 9 measured levels in insulators, which are less surely assigned, HSE06 gave a value for 7, and was 0.54 eV off on average (8% of the insulator's calculated gap), mostly too low. That missed our marks, but beat predicting no change between like cases. Against 36 measured valence offsets at insulators, HSE06 was 0.73 eV off on average (36% of their size), mostly too low. That missed our marks, but beat predicting no change between like cases. HSE06's isotropic hyperfine couplings were a median of 22% from 9 measured ones. That missed our marks, but beat predicting no change between like cases. For amorphous Al₂O₃ on amorphous InGaZnO₄, the HSE06 barrier for holes from amorphous InGaZnO₄ into amorphous Al₂O₃, as a mean over its interfaces, is 1.21 eV (127%) under one laboratory's measurement, and has the opposite sign, so which side's band edge is the higher is probably wrong here."], "members": [{"member": "at a depth of 0.2 Å (O216, which was bonded to one Al, one Ga and one Zn)", "note": "At mid-gap HSE06 has the charge +2 when bare, and +2 with the passivant. Bare: In r²SCAN charge +2 lies 0.15 eV lower, by its relaxation alone, once the defect has moved to a site nearby, which isn't counted here.", "HSE06": -4.94, "HISS": -5.25, "r²SCAN": -5.08}, {"member": "at a depth of 1.5 Å (O117, which was bonded to two In and one Ga)", "note": "At mid-gap HSE06 has the charge +2 when bare, and +2 with the passivant. Bare: In r²SCAN charge +2 lies 1.20 eV lower, by its relaxation alone, once the defect has moved to a site nearby, which isn't counted here. ", "HSE06": -5.35, "HISS": -5.89, "r²SCAN": -5.46}, {"member": "at a depth of 2.4 Å (O74, which was bonded to two Ga and one Zn)", "note": "At mid-gap HSE06 has the charge +2 when bare, and +2 with the passivant. Bare: In r²SCAN charge +2 lies 0.78 eV lower, by its relaxation alone, once the defect has moved to a site nearby, which isn't counted here.", "HSE06": -5.64, "HISS": -5.97, "r²SCAN": -5.8}, {"member": "at a depth of 6.4 Å (O75, which was bonded to two In and two Zn)", "note": "At mid-gap HSE06 has the charge +2 when bare, and +2 with the passivant. Bare: In HSE06's charge +2 every held start rebonded, so that the defect left the site at which it was made, or spread into the glass. A level to a charge that stayed includes that rearrangement, which needn't be undone when the carrier returns.", "HSE06": -3.71, "HISS": -4.13, "r²SCAN": -3.83}], "agreement": {"margin": 0.05, "all methods": {"on_each_member's_sign": {"agree": 4, "disagree": 0}, "on_each_pair's_order": {"agree": 6, "disagree": 0}}, "HISS against HSE06": {"on_each_member's_sign": {"agree": 4, "disagree": 0}, "on_each_pair's_order": {"agree": 6, "disagree": 0}, "mean_difference": -0.4, "mean_absolute_difference_as_percent_of_the_mean_size": 8.1, "mean_absolute_difference_in_changes_between_members_as_percent_of_their_mean_size": 12.6}, "r²SCAN against HSE06": {"on_each_member's_sign": {"agree": 4, "disagree": 0}, "on_each_pair's_order": {"agree": 6, "disagree": 0}, "mean_difference": -0.133, "mean_absolute_difference_as_percent_of_the_mean_size": 2.7, "mean_absolute_difference_in_changes_between_members_as_percent_of_their_mean_size": 2.7}}}]}